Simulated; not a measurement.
{"formula": "LiMnP2O7", "space_group": "C2", "property": "relaxed structure and formation energy", "method": {"name": "r²SCAN+U (U = 1.7 eV on Mn)", "program": "dft", "known_error": "On oxides and halides with a U in our tests, it missed measured formation enthalpies by 0.03 eV per atom and volumes by 1% on average. Its competing phases and elements may have used any of our builds. Put on one zero, their energies agreed within 0.13 meV per atom in nine of ten, but about one magnetic run in fifty ended in another state."}, "notes": ["A learned potential took the relaxation's first steps, and DFT finished it. No distortion of lower symmetry was looked for, except any that an order of spins or orbitals brings, so the crystal may be unstable against one.", "The hull is built from a list of measured and predicted phases of these elements, in the same method. Most of those were relaxed by a learned potential and then loosely by DFT, which in a few left the potential's cell as it was.", "The energies of the metals with a U, and of O₂, F₂ and Cl₂, each have a shift that is fitted to measured formation enthalpies.", "A label such as O1 counts that element's sites, in the structure's order.", "The formation energy is relative to bcc Li, Mn's fitted energy, black P (measured enthalpies usually start from red P or else from white P, which lies higher) and O₂'s fitted energy.", "The relaxed crystal is itself among the listed phases, one from the Materials Project.", "Its gap is called direct or indirect in the zone of the magnetic cell, which is twice as large as the crystal's primitive cell and folds its bands.", "In our tests on oxides, the gap in r²SCAN with a U missed measured ones by 0.5 eV on average, and was about as often too wide as too narrow.", "r²SCAN+U can choose the wrong magnetic order, or give one to a crystal that really has none."], "caution": "Some of these results are doubtful; see the notes after them.", "values": {"formation_energy_eV_per_atom": -2.442, "energy_above_hull_meV_per_atom": 0, "band_gap_eV": 1.35, "gap_is_direct": false, "least_direct_gap_eV": 1.57, "density_g_per_cm3": 3.35, "volume_Å3_per_atom": 10.62, "magnetic_order": "antiferromagnetic", "kind_of_order_is_decided_in_this_method": true, "net_moment_μB_per_formula_unit": 0.0, "dimensions_of_bonding": 3, "is_polar": true, "nearest_neighbours_Å": {"P–O": 1.5, "Mn–O": 1.89, "Li–O": 1.98}, "neighbours": {"Li": "4 O (2 at 1.98 and 2 at 2.06 Å) [LiO₄, with angles of 79, 95, 102 and 152°]", "Mn": "6 O (2 at 1.89, 2 at 1.95 and 2 at 2.24 Å) [MnO₆ octahedron, uneven bonds, angles 84 to 102°]", "P": "4 O at 1.50 to 1.60 Å", "O1": "2 P at 1.60 Å (143° apart)", "O2": "1 P at 1.54 Å, 1 Mn at 1.95 Å and 1 Li at 2.06 Å", "O3": "1 P at 1.52 Å and 1 Mn at 1.89 Å (P–O–Mn 153°)", "O4": "1 P at 1.50 Å, 1 Li at 1.98 Å and 1 Mn at 2.24 Å"}, "shortest_distances_of_other_pairs_Å": {"Li–Mn": 3.03}, "lowest_mixture_of_other_formulas": [{"formula": "MnPO4", "space_group": "P2_1/c", "share_of_atoms": 0.545, "formation_energy_eV_per_atom": -2.34, "structure_is_by_analogy": true}, {"formula": "LiPO3", "space_group": "P2/c", "share_of_atoms": 0.455, "formation_energy_eV_per_atom": -2.547}], "energy_above_that_mixture_meV_per_atom": -8}, "measured": ["Measured on LiMnP2O7 (P21): volume 11.58 Å³/atom (diffraction)."], "structure": {"cell": {"a": 6.713, "b": 8.026, "c": 4.542, "beta": 107.37}, "sites": [["Li", "2a", 0, 0, 0], ["Mn", "2a", 0, 0.3771, 0], ["P", "4c", 0.1994, 0.7128, 0.4083], ["O", "2b", 0, 0.7751, 0.5], ["O", "4c", 0.1251, 0.1981, 0.284], ["O", "4c", 0.1623, 0.5395, 0.2693], ["O", "4c", 0.2315, 0.8438, 0.1901]], "relaxed_in": "r²SCAN+U (U = 1.7 eV on Mn)", "before_relaxation": {"source": "a calculated one from the Materials Project", "space_group": "C2", "cell": {"a": 6.791, "b": 8.153, "c": 4.592, "beta": 107.29}, "sites": [["Li", "2a", 0, 0, 0], ["Mn", "2a", 0, 0.3777, 0], ["P", "4c", 0.2001, 0.7121, 0.4086], ["O", "2b", 0, 0.7713, 0.5], ["O", "4c", 0.126, 0.1979, 0.2834], ["O", "4c", 0.1667, 0.5405, 0.2672], ["O", "4c", 0.2321, 0.8439, 0.1939]]}}, "notes_on_the_results": {"notes": ["Through its 4 O, Li shares an edge with 1 Mn, and corners with 2 Mn and 4 P. Through its 6 O, Mn shares an edge with 1 Li, and corners with 2 Li and 6 P. Through its 4 O, P shares corners with 2 Li, 3 Mn and 1 P (P–O–P 143°).", "Another structure of this formula, one from the Materials Project in space group P2_1, lies 1 meV per atom below the crystal, which counts as a tie, and its volume is about 11% larger.", "Occupations of the d shells' natural orbitals, out of 1 for each spin, with U = 1.7 eV on Mn: Mn, majority 1.00 × 2, 0.99, 0.98, 0.40 and minority 0.23, 0.13, 0.08, 0.07, 0.06.", "The electrons with a U may settle in several states, and this is the lowest that a search found in this cell."]}, "run_times": {"relaxation_and_ground_state": ["r²SCAN+U single point, 11 runs (spin-polarised): from 17 s (22 atoms, 24 k-points, light settings) to 34 s (22 atoms, 48 k-points, light settings) on 4 vCPUs (Intel Xeon), summing to 4.6 min.", "r²SCAN+U single point, 5 runs (spin-polarised): from 6 s (22 atoms, 48 k-points, light settings) to 47 s (22 atoms, 192 k-points) on 16 vCPUs, summing to 97 s.", "r²SCAN+U search for the lowest filling of the orbitals, 2 runs (spin-polarised, light settings): 17 s (11 atoms, 24 k-points) and 21 s (22 atoms, 12 k-points) on 4 vCPUs (Intel Xeon).", "r²SCAN+U relaxation (11 atoms, 80 k-points, spin-polarised, 8 steps): 46 s on 16 vCPUs (Intel Xeon).", "r²SCAN+U single point with band energies, 3 runs (22 atoms, 192 k-points, spin-polarised): from 24 s (bands at 10 k-points) to 27 s (bands at 31 k-points) on 16 vCPUs, summing to 78 s.", "Together these used 80 vCPU-minutes."]}}